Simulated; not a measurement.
{"formula": "SrIn4Ga3", "space_group": "P4/mmm", "property": "Bader charges", "method": {"name": "r²SCAN, with Bader's analysis of the density", "program": "our DFT code", "known_error": "In our tests on over 100 crystals, our DFT code's and VASP's mean charges of an element differed by 0.01 e in the median, and by about 0.3 e at most, in perchlorates, where our DFT code's match a calculation with all the electrons."}, "notes": ["A Bader charge is not an oxidation state: in a salt it's usually smaller, and in an alloy it also counts how the atoms share the space.", "Our own script averages the atoms' charges, and gives any maximum of the density on a bond between two like atoms of a non-metal or metalloid to those atoms.", "Electrons between the atoms, as in an electride, count as an atom's unless the density has a maximum there."], "values": {"mean_charges_e": {"Sr": 1.4, "In": -0.04, "Ga": -0.42}, "mean_basin_volumes_Å3": {"Sr": 21.5, "In": 26.9, "Ga": 23.6}}, "structure": {"cell": {"a": 4.932, "c": 8.214}, "sites": [["Sr", "1a", 0, 0, 0], ["In", "4i", 0, 0.5, 0.3168], ["Ga", "1b", 0, 0, 0.5], ["Ga", "2h", 0.5, 0.5, 0.1509]], "relaxed_in": "r²SCAN", "starting_structure": "a calculated one from the Alexandria database"}, "ground_state": {"method": "r²SCAN", "program": "our DFT code", "energy_above_hull_meV_per_atom": 40, "magnetic_order": "none"}, "run_times": {"this_property": ["Our DFT code, r²SCAN single point with Bader charges (8 atoms, 432 k-points): 19 s on 4 vCPUs (AMD EPYC)."]}}